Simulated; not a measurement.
{"formula": "Nb3Rh3Pd2", "space_group": "Pmmm", "property": "relaxed structure and formation energy", "method": {"name": "r²SCAN", "program": "dft", "known_error": "On alloys and other crystals with few anions or none in our tests, it missed measured formation enthalpies by 0.05 eV per atom and volumes by 1.5% on average. Its competing phases and elements may have used any of our builds. Put on one zero, their energies agreed within 0.13 meV per atom in nine of ten, but about one magnetic run in fifty ended in another state."}, "notes": ["A learned potential took the relaxation's first steps, and DFT finished it. No distortion of lower symmetry was looked for, except any that an order of spins or orbitals brings, so the crystal may be unstable against one.", "The hull is built from a list of measured and predicted phases of these elements, in the same method. Most of those were relaxed by a learned potential and then loosely by DFT, which in a few left the potential's cell as it was.", "In our tests the cohesive energies of 22 transition metals missed by 0.4 eV per atom on average, and a compound carries its elements' errors in proportion.", "The states at the Fermi level are averaged over about 0.1 eV.", "A label such as Nb1 counts that element's sites, in the structure's order.", "The formation energy is relative to bcc Nb, fcc Rh and fcc Pd (ferromagnetic in r²SCAN, unlike the real metal; the moments lower that metal by about 10 meV per Pd atom).", "Our list of phases has no other structure of this formula, so none was compared."], "values": {"formation_energy_eV_per_atom": -0.414, "energy_above_hull_meV_per_atom": 64, "cohesive_energy_eV_per_atom": 5.89, "band_gap_eV": 0.0, "states_at_fermi_level_per_eV_per_atom": 0.76, "unenhanced_sommerfeld_coefficient_mJ_per_K2_per_mol_of_atoms": 1.79, "density_g_per_cm3": 10.86, "volume_Å3_per_atom": 15.3, "magnetic_order": "none", "dimensions_of_bonding": 3, "is_polar": false, "nearest_neighbours_Å": {"Nb–Rh": 2.71, "Rh–Pd": 2.75}, "neighbours": {"Nb1": "4 Rh at 2.79 Å, 4 Pd at 2.82 Å and 4 Nb at 2.85 Å [cuboctahedron]", "Nb2": "6 Rh (2 at 2.71, 2 at 2.72 and 2 at 2.86 Å), 4 Pd at 2.80 Å and 2 Nb at 2.85 Å [cuboctahedron]", "Rh1": "4 Nb at 2.71 Å, 4 Pd at 2.76 Å and 4 Rh at 2.79 Å [cuboctahedron]", "Rh2": "8 Nb (4 at 2.79 and 4 at 2.86 Å) and 4 Pd at 2.81 Å [cuboctahedron]", "Rh3": "4 Nb at 2.72 Å, 4 Pd at 2.75 Å and 4 Rh at 2.79 Å [cuboctahedron]", "Pd": "6 Rh (2 at 2.75, 2 at 2.76 and 2 at 2.81 Å) and 6 Nb (4 at 2.80 and 2 at 2.82 Å) [cuboctahedron]"}, "shortest_distances_of_other_pairs_Å": {"Pd–Pd": 3.84}, "lowest_mixture_of_other_formulas": [{"formula": "NbPd2", "space_group": "Immm", "share_of_atoms": 0.375, "formation_energy_eV_per_atom": -0.436, "structure_is_from": "the Materials Project"}, {"formula": "NbRh", "space_group": "P4/mmm", "share_of_atoms": 0.375, "formation_energy_eV_per_atom": -0.452, "structure_is_from": "the Materials Project"}, {"formula": "NbRh3", "space_group": "P6_3/mmc", "share_of_atoms": 0.25, "formation_energy_eV_per_atom": -0.582, "structure_is_from": "the Materials Project"}], "energy_above_that_mixture_meV_per_atom": 64}, "structure": {"cell": {"a": 3.94, "b": 3.965, "c": 7.836}, "sites": [["Nb", "1a", 0, 0, 0], ["Nb", "2s", 0.5, 0, 0.2623], ["Rh", "1c", 0, 0, 0.5], ["Rh", "1f", 0.5, 0.5, 0], ["Rh", "1h", 0.5, 0.5, 0.5], ["Pd", "2r", 0, 0.5, 0.2551]], "relaxed_in": "r²SCAN", "before_relaxation": {"source": "a calculated one from the Alexandria database", "space_group": "Pmmm", "cell": {"a": 3.978, "b": 3.985, "c": 7.93}, "sites": [["Nb", "1a", 0, 0, 0], ["Nb", "2s", 0.5, 0, 0.2624], ["Rh", "1c", 0, 0, 0.5], ["Rh", "1f", 0.5, 0.5, 0], ["Rh", "1h", 0.5, 0.5, 0.5], ["Pd", "2r", 0, 0.5, 0.2543]]}}, "notes_on_the_results": {"notes": ["No lower state came from starting with parallel or opposed spins."]}, "run_times": {"relaxation_and_ground_state": ["The learned potential PET-MAD, first guess at the structure, which DFT may not use (8 atoms): 14 s on 4 vCPUs (Intel Xeon).", "r²SCAN single point, 10 runs (8 atoms): from 7 s (64 k-points, spin-polarised) to 27 s (280 k-points, spin-polarised, light settings) on 4 vCPUs, summing to 2.7 min.", "r²SCAN single point, 5 runs (16 atoms, spin-polarised, light settings): from 7 s (150 k-points) to 13 s (140 k-points) on 16 vCPUs, summing to 47 s.", "r²SCAN relaxation (8 atoms, 294 k-points, 6 steps): 5 s on 16 vCPUs (AMD EPYC).", "r²SCAN single point with band energies (8 atoms, 392 k-points, bands at 296 k-points): 5 s on 16 vCPUs (AMD EPYC).", "Together these used 27 vCPU-minutes."]}}